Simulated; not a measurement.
{"formula": "Bi2S3", "space_group": "Pnma", "property": "the band gap as a Kohn–Sham gap plus an explicit derivative discontinuity", "method": {"name": "the GLLB-SC potential, starting from the crystal as relaxed in r²SCAN+rVV10", "program": "GPAW 26.7.0", "run_in": "GLLB-SC", "in_general": "Kuisma and colleagues' potential (2010) models exact exchange, and jumps when an electron is added. It runs self-consistently on the ground state's structure, in any antiferromagnetic order, without spin–orbit coupling. Against measured gaps (Tran and Blaha's list, 2017), at measured cells, ours err by 0.35 eV without bias for 29 common s–p semiconductors. They average 0.8 eV too high for 19 wide-gap insulators, and 0.9 too low for four copper(I) compounds. GPAW gives the levels and the discontinuity, and our own scripts find the band edges. Any check in JDFTx uses pseudopotentials from an atomic solver of our own, since it can't read GPAW's files."}, "values": {"band_gap_in_GLLB-SC_in_eV": 2.6, "excess_of_the_least_direct_gap_over_the_band_gap_in_GLLB-SC_in_eV": 0.02}, "structure": {"cell": {"a": 11.361, "b": 3.987, "c": 11.076}, "sites": [["Bi", "4c", 0.0132, 0.25, 0.1742], ["Bi", "4c", 0.3393, 0.25, 0.9672], ["S", "4c", 0.0491, 0.25, 0.6286], ["S", "4c", 0.2141, 0.25, 0.3067], ["S", "4c", 0.3784, 0.25, 0.5573]], "relaxed_in": "r²SCAN+rVV10", "starting_structure": "a measured one from the Crystallography Open Database"}, "notes_on_the_results": {"notes": ["Band gap in GLLB-SC, by GPAW, on the structure that r²SCAN+rVV10 gave: 2.60 eV, indirect, from a point near k = (0.29, 0, 0.14) to a point near k = (0, 0, 0.15). At their nearest, the two edges' k-points lie 0.16 Å⁻¹ apart. The least direct gap is 2.61 eV, at a point near k = (0, 0, 0.18). Here k is in the reciprocal axes of the conventional cell.", "The Kohn–Sham levels lie 1.81 eV apart, and the derivative discontinuity raises the empty ones by 0.79 eV.", "Band gap in r²SCAN+rVV10 itself, by our DFT code in the ground state: 1.60 eV, indirect, from a point near k = (0.33, 0, 0) to Γ."]}, "run_times": {"this_calculation": ["GPAW, GLLB-SC ground state and band-edge search (20 atoms, 20 k-points): 21 min on 16 vCPUs (AMD EPYC)."]}}